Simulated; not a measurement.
{"formula": "MgB4", "space_group": "Pnma", "property": "relaxed structure and formation energy", "method": {"name": "r²SCAN", "program": "dft", "known_error": "On alloys and other crystals with few anions or none in our tests, it missed measured formation enthalpies by 0.05 eV per atom and volumes by 1.5% on average."}, "notes": ["A learned potential took the relaxation's first steps, and DFT finished it. No distortion of lower symmetry was looked for, except any that an order of spins or orbitals brings, so the crystal may be unstable against one.", "The hull is built from a list of measured and predicted phases of these elements, in the same method. Most of those were relaxed by a learned potential and then loosely by DFT, which in a few left the potential's cell as it was.", "A label such as B1 counts that element's sites, in the structure's order.", "The formation energy is relative to hcp Mg and α-rhombohedral B."], "caution": "Some of these results are doubtful; see the notes after them.", "structure": {"cell": {"a": 5.483, "b": 4.38, "c": 7.398}, "sites": [["Mg", "4c", 0.043, 0.25, 0.1386], ["B", "4c", 0.0521, 0.25, 0.6478], ["B", "4c", 0.2214, 0.25, 0.8477], ["B", "8d", 0.1328, 0.0581, 0.4372]], "relaxed_in": "r²SCAN", "before_relaxation": {"source": "a measured one from the Crystallography Open Database", "space_group": "Pnma", "cell": {"a": 5.464, "b": 4.428, "c": 7.472}, "sites": [["Mg", "4c", 0.051, 0.25, 0.136], ["B", "4c", 0.059, 0.25, 0.646], ["B", "4c", 0.225, 0.25, 0.843], ["B", "8d", 0.13, 0.058, 0.434]]}}, "values": {"formation_energy_eV_per_atom": -0.175, "energy_above_hull_meV_per_atom": 0, "cohesive_energy_eV_per_atom": 5.47, "band_gap_eV": 0.45, "gap_is_direct": false, "least_direct_gap_eV": 0.87, "density_g_per_cm3": 2.53, "volume_Å3_per_atom": 8.88, "magnetic_order": "none", "dimensions_of_bonding": 3, "is_polar": false, "nearest_neighbours_Å": {"B–B": 1.68, "Mg–B": 2.36}, "neighbours": {"Mg": "11 B at 2.36 to 2.75 Å [2 more B at 2.98 Å]", "B1": "6 B at 1.75 to 1.82 Å and 2 Mg at 2.75 Å", "B2": "4 B (2 at 1.70, 1 at 1.75 and 1 at 1.81 Å) and 3 Mg (1 at 2.36 and 2 at 2.63 Å)", "B3": "5 B at 1.68 to 1.82 Å and 3 Mg (1 at 2.41, 1 at 2.47 and 1 at 2.68 Å)"}, "shortest_distances_of_other_pairs_Å": {"Mg–Mg": 3.04}, "lowest_mixture_of_other_formulas": [{"formula": "MgB7", "space_group": "Imma", "share_of_atoms": 0.64, "formation_energy_eV_per_atom": -0.16, "structure_is_from": "the Materials Project"}, {"formula": "MgB2", "space_group": "P6/mmm", "share_of_atoms": 0.36, "formation_energy_eV_per_atom": -0.182, "structure_is_from": "the Materials Project"}], "energy_above_that_mixture_meV_per_atom": -7}, "measured": ["Measured at an unlisted temperature: a = 5.464 Å, b = 4.428 Å and c = 7.472 Å (Comptes Rendus Hebdomadaires des Seances de l'Academie des Sciences, Serie C, Sciences Chimiques 275, 41, 1972; COD 1511477). The relaxed volume is 1.7% smaller. In the measured cell, the relaxed fractional coordinates put every atom within 0.05 Å of its measured place.", "Measured: density 2.495 g/cm³ (pycnometry).", "Measured: formation enthalpy -73.67 kJ/mol (calorimetry).", "Measured: formation enthalpy -25.1 kcal/mol (298 K, high-temperature equilibrium).", "Measured: formation enthalpy -105.1 kJ/mol, or -0.2179 eV/atom (298 K).", "Measured: volume 9.04 Å³/atom (diffraction)."], "notes_on_the_results": {"notes": ["With a gap as narrow as this crystal's, r²SCAN can put the wrong valley lowest, as it does in Ge.", "Learned potentials relaxed some other structures of this formula and put them higher, and DFT didn't calculate them. The nearest is in space group P4/mbm, and is estimated to lie about 70 meV per atom higher.", "The relaxed crystal is itself among the listed phases, one from the Materials Project, and the Materials Project or the COD lists a sample in its space group.", "No moments survive from a start with parallel spins.", "The band gap is indirect, from Γ to a point near k = (0.34, 0, 0.47). The least direct gap lies at a point near k = (0, 0, 0.13). Here k is in the reciprocal axes of the conventional cell.", "In r²SCAN, a gap as narrow as this crystal's is often half the real one, or less."]}, "run_times": {"relaxation_and_ground_state": ["r²SCAN single point, 2 runs (20 atoms): 9 s (224 k-points) and 15 s (48 k-points, spin-polarised) on 4 vCPUs (AMD EPYC).", "r²SCAN relaxation (20 atoms, 96 k-points, 9 steps): 14 s on 16 vCPUs (AMD EPYC).", "r²SCAN single point with band energies (20 atoms, 120 k-points, bands at 151 k-points): 4 s on 16 vCPUs (AMD EPYC).", "r²SCAN single point with band energies (20 atoms, 120 k-points, bands at 21 k-points): 8 s on 4 vCPUs (AMD EPYC).", "Together these used 6.9 vCPU-minutes."]}}